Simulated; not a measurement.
{"formula": "Cu2CdGeTe4", "space_group": "I-42m", "property": "point defect", "of": {"defect": "Pr on Cd's site"}, "method": {"name": "HSE06 supercell at one k-point, with the atoms held where r²SCAN+rVV10 left them after a search in PBEsol, and corrected for its size, with the 4f electrons of Pr held in the core, as many as Pr³⁺ has", "program": "VASP 6.6.1, with our DFT code for the band gap and the permittivities, and pydefect 0.10.1 for the correction", "known_error": "This sort of defect wasn't checked systematically, but donors' levels deeper than 0.1 eV were 0.3 eV from measured ones on average, and anion vacancies' 0.5 eV; any level at which the 4f shell of Pr gains or loses an electron is missing, and so is any charge that needs one."}, "notes": ["Charges from +1 to −1 were calculated, in a supercell of 48 atoms whose images lie 11.4 Å apart. There, at one mean-value k-point, away from Γ, VASP relaxed eight defect structures with PBEsol, and then, with r²SCAN+rVV10, the best at each charge that the defect held. A relaxation stops, often at its first step in the second functional, once it is predicted to gain under 4 meV more in the first or 8 meV in the second, and that gain is counted. One that runs out of steps may have up to 50 meV left. The size correction (after Kumagai and Oba) uses a static permittivity of 13.0 to 13.9 by axis, from our DFT code's perturbation theory with r²SCAN. That functional gives this crystal a direct gap of only 0.22 eV, so the permittivity is a rough one, from a coarse k-mesh that avoids the points of high symmetry.", "The 4f electrons of Pr are held in the core, so any band edge, level or trapping that they would bring is left out.", "Only the nearest neighbours are listed, so longer bonds may be left out.", "A shallow level's depth isn't the hybrid's own, since the model takes its mass and permittivity from the study in r²SCAN.", "The remaining notes are on the crystal's structure and ground state.", "r²SCAN+rVV10 puts Cu's and Ag's filled d levels too high, so such a compound's gap is typically 0.6 to 1.1 eV too narrow, and can close.", "With spin–orbit coupling a gap in r²SCAN+rVV10 is usually too narrow, so it needn't be nearer the real one than the gap without."], "caution": "Some of these results are doubtful; see the notes after them.", "structure": {"cell": {"a": 6.151, "c": 11.914}, "sites": [["Cu", "4d", 0, 0.5, 0.25], ["Cd", "2a", 0, 0, 0], ["Ge", "2b", 0, 0, 0.5], ["Te", "8i", 0.2359, 0.2359, 0.3623]], "relaxed_in": "r²SCAN+rVV10", "starting_structure": "a calculated one from the Materials Project"}, "values": {"host_band_gap_eV": 0.68, "stable_charges": [1, 0], "transition_levels": [{"charges": "+1/0", "above_valence_band_eV": 0.67, "below_conduction_band_eV": 0.02, "kind": "shallow donor"}]}, "ground_state": {"method": "r²SCAN+rVV10", "program": "our DFT code", "energy_above_hull_meV_per_atom": 13, "magnetic_order": "none"}, "notes_on_the_results": {"notes": ["VASP then ran HSE06 on three of the defect's structures and on the perfect cell, with the atoms held. Those are the states that were stable in r²SCAN or might become so, and the hybrid hasn't tested any other charge. The valence-band top is the perfect cell's highest level, moved by r²SCAN's step from its k-point to the true top, and the gap of 0.7 eV is HSE06's by our DFT code. Spin–orbit coupling is left out, and may narrow that gap by up to a few tenths of an eV.", "As the Fermi level rises through the gap, the defect's charge goes from +1 to 0. (+1/0) is shallow: no deeper state of its electron was found, and a hydrogen-like model with a calculated band mass of 0.21 free-electron masses binds it by roughly 0.016 eV. No negative state was found to be stable in the gap (though the crossing (+1/−1) lies only 0.28 eV inside the conduction band).", "Counting from the valence-band top, the study from r²SCAN+rVV10's energies, in the same gap, has (+1/0) shallow, about 0.016 eV from the conduction-band bottom by a hydrogen-like model.", "At a charge of +1, it has 5 Te at 3.01 to 3.62 Å, 2 Cu at 3.21 Å and 1 Ge at 3.65 Å, where Cd had 4 Te at 2.82 Å, and lies 1.3 Å off the site.", "In HSE06 some of the charge is in a band at a charge of 0, so that state is left out.", "These further numbers aren't settled. A state at a charge of 0 isn't counted, since some of the charge is in a band. If it is counted, then by HSE06's own states, at +1, 0 and −1, (+1/0) lies 0.25 eV inside the conduction band. The energy of so spread an electron depends on the cell. At its one k-point, the perfect crystal's lowest empty level lies 0.58 eV above the conduction-band bottom, and the electron gains up to 0.10 eV by exchange with itself."]}, "run_times": {"this_property": ["Our DFT code, r²SCAN single point, 2 runs (8 atoms): 18 s (75 k-points) and 19 s (200 k-points) on 4 vCPUs (Intel Xeon).", "Our DFT code, r²SCAN single point with band energies, 5 runs (8 atoms): from 10 s (5×5×5 k-mesh, bands at 7 k-points) to 24 s (75 k-points, bands at 4 k-points) on 4 vCPUs, summing to 88 s.", "Our DFT code, HSE06 single point with band energies, 2 runs (8 atoms, 75 k-points): 49 s (bands at 3 k-points) and 61 s (bands at 1 k-point) on 16 vCPUs.", "Our DFT code, HSE06 single point (8 atoms, 75 k-points): 29 s on 16 vCPUs (AMD EPYC).", "Our DFT code, r²SCAN DFPT permittivity and Born charges with their ground state (8 atoms, 32 k-points): 5.6 min on 4 vCPUs (AMD EPYC 9R45).", "Our DFT code, r²SCAN DFPT Γ-point phonons with their ground state (8 atoms, 32 k-points): 66 min on 4 vCPUs (AMD EPYC 7R43).", "pydefect, finite-size charge corrections, 9 runs: 2 to 3 s each on 4 vCPUs, summing to 23 s.", "Its runs, timed or not, include those on the perfect crystal, and the semilocal search for the defect's structures."]}}